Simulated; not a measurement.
{"step": "CH3CH2I* → CH3CHI* + H*", "covered_by": "F*, 12 in the cell, or 11.8 a nm²", "face": "Ru(0001)", "about": "Part of a network of reactions for the thermal atomic layer deposition of Ru on itself. The slab was cut from the crystal at rev-vdW-DF2's lattice (a = 2.711, c = 4.276 Å), and is 6.4 Å thick, with its lowest 50% of atoms held. In rev-vdW-DF2's tests of this slab with Cl, CO and an adatom, a finer k-mesh than the energies' moved an energy of adsorption by up to 0.01 eV (0.5%), a wider cell (where the site was the same) by 0.01 eV (0.6%), and more held layers by 0.07 eV (3.3%), where the percentages are of those energies' mean size.", "method": "Plane-wave PAW DFT in our DFT code. rev-vdW-DF2 made the structures and vibrations, from starts that learned potentials proposed, and r²SCAN+rVV10, optB88-vdW and RPBE are single points on those structures. optB88-vdW is close kin to rev-vdW-DF2, so their agreement shows little. RPBE has no dispersion, so it binds large fragments too weakly, to the slab and to each other. A star marks what is adsorbed. Energies are electronic, with no zero-point energy unless they say so. PET-MAD ran with D3 dispersion. The slab is Ru64, with its lowest 32 atoms held, in a cell of 1.02 nm² by 25 Å, with a dipole correction. Its k-mesh is 2×2 shifted for structures and 3×3 shifted for energies, which are extrapolated from a Gaussian smearing of 0.2 eV. Each energy had a search for lower electronic states. rev-vdW-DF2's also tested for a magnet, and the other methods have spin only where it found one. In a bond or a structure the slab's atoms are marked (s) and the layer's (l), and z is from the slab's highest atom under the layer alone. Atoms count as bonded within 1.22 times the sum of their covalent radii plus 0.1 Å, and hollows of different stacking aren't told apart. Wavenumbers are with the slab held still, so by the reduced mass the stretch of a bond to one of its atoms is too low, by up to about half where that atom is much the lighter. The layer is held still too, so the stretch of a heavy atom's bond to one of its light atoms can be several times too low. The layer's copies are spectators, and whatever the equation names is added to them. Every structure has that same count, which stay whole on the slab but are arranged anew, and its energy is taken against the layer alone, as its own search arranged it, which needn't be the lowest way. What is added can squeeze the spectators into the rest of a small cell, which can cost more than on a wide face at this coverage. Only a metal atom that is added, bare or in a complex, may bond to spectators, and not if one of its ligands is their like. Any other bond to one counts as another species, and so as another step. Whether such a layer would form, or last at a process's temperature, isn't tested here. Each reactant and product is at its lowest found, in a cell of its own with the whole layer.", "the_layer_alone_in_rev-vdW-DF2": {"copies_by_their_bonds": {"F to 3 Ru": 8, "F to 1 Ru": 4}}, "search": "The learned potential PET-MAD began 18 scans and 40 guesses with the bonds half made, tried tops in 32 further arrangements of the spectators, and refined the lowest. Another search began from a low pose of CH3CH2I* that DFT had relaxed, and DFT also tried pulling that apart. DFT tried only the lowest few paths, and a lower one may exist. Moves between sites, of the spectators too, are taken to be faster than the step.", "known_errors": ["Against 15 barriers of small molecules on Ru, Rh, Ir and NiAl, derived from measurements (three are those of functionals that match molecular beams, one of them RPBE), the mean absolute error was 0.41 eV (46% of the mean size) in rev-vdW-DF2, 0.50 (55%) in r²SCAN+rVV10, 0.35 (39%) in optB88-vdW and 0.16 (18%) in RPBE. On average rev-vdW-DF2 put the 7 from the gas 0.56 eV (77%) too low, the 5 splittings on the surface 0.29 eV (31%) too low and the 3 recombinations 0.28 eV (22%) too high. In rev-vdW-DF2, 29 differences between them of over 0.2 eV (0.87 on average) were 58% off, and 86% had the right sign. So rev-vdW-DF2 missed our pass mark (0.2 eV and 25%, with differences under 50% off and 85% right in sign). RPBE met it. Trends between faces are barely tested. No measured case had a halogen, a precursor or a large ligand, or was on Mo or a silicide.", "That check is of clean faces. Among spectators only two values were checked, water's binding among O on Ru and CO's barrier to burning among O on Rh (with 0.44 of a layer, against the measured 0.5), and the mean absolute error was 0.18 eV (20% of the mean size) in rev-vdW-DF2, 0.33 (37%) in r²SCAN+rVV10, 0.18 (21%) in optB88-vdW and 0.27 (30%) in RPBE. These are too few for a pass.", "A lower arrangement may exist. A fragment that is no step's reactant has seldom had such a start.", "Of 161 random states and tops on covered faces, a search twice as long from another seed found one lower by over 0.1 eV for 29 (18%), by 1.12 eV at most, and only a higher one for 25. It found one for 1 of the 2 that had none.", "In 14 random cases with no spin in the narrower cells, VASP's r²SCAN+rVV10 gave the saddles' heights over their two ends within 0.008 eV of this program's on average (1.0% of their mean size), and 0.04 eV at worst."], "outcome": "The top is a saddle that was converged on DFT's forces, with a negative curvature along its mode. DFT relaxations from its two sides gave the structures before and after it. Those could stop at 0.05 eV/Å, so either may be a shelf and no true minimum.", "top_above_the_reactants_eV": {"covered": {"rev-vdW-DF2": 1.8, "r²SCAN+rVV10": 1.62, "optB88-vdW": 1.92, "RPBE": 2.59, "range": "0.97 eV, 49% of their mean size (0.30 eV without RPBE)"}}, "top_above_the_free_molecule_eV": {"covered": {"rev-vdW-DF2": 0.43, "r²SCAN+rVV10": 0.19, "optB88-vdW": 0.47, "RPBE": 2.34, "range": "2.15 eV, 251% of their mean size (0.28 eV without RPBE)", "signs": "agree"}}, "top_above_the_products_eV": {"covered": {"rev-vdW-DF2": 0.34, "r²SCAN+rVV10": 0.14, "optB88-vdW": 0.23, "RPBE": 0.38, "range": "0.24 eV, 88% of their mean size (0.20 eV without RPBE)"}}, "reaction_energy_eV": {"covered": {"rev-vdW-DF2": 1.47, "r²SCAN+rVV10": 1.49, "optB88-vdW": 1.69, "RPBE": 2.2, "range": "0.73 eV, 43% of their mean size (0.22 eV without RPBE)", "signs": "agree"}}, "rates": {"about": "By transition-state theory, at kT/h over the highest in free energy of the top and the two sides, with no tunnelling, diffusion or count of equivalent paths. Where two fragments meet, a constant is per site, and is to be multiplied by both coverages. The adsorbate's atoms vibrate harmonically on a rigid slab, with imaginary modes and those under 50 cm⁻¹ raised to that, which understates the entropy of what is loosely bound. They leave out the layer's own vibrations and the entropy of its arrangements.", "°C": [200, 300, 400], "forward": {"rev-vdW-DF2_zero_point_change_to_the_top_eV": -0.16, "rev-vdW-DF2_prefactor_over_the_top_at_300_°C_per_s": "6.9e+11", "log10_rate_constant_per_s": {"rev-vdW-DF2": [-5.7, -2.6, -0.4], "r²SCAN+rVV10": [-3.8, -1.1, 0.9], "optB88-vdW": [-7.0, -3.7, -1.4], "RPBE": [-14.1, -9.5, -6.3], "range": [10.3, 8.4, 7.2], "range_without_RPBE": [3.2, 2.6, 2.3]}}, "backward": {"rev-vdW-DF2_zero_point_change_to_the_top_eV": -0.04, "rev-vdW-DF2_prefactor_over_the_top_at_300_°C_per_s": "1.6e+13", "log10_rate_constant_per_s": {"rev-vdW-DF2": [9.9, 10.6, 11.0], "r²SCAN+rVV10": [12.0, 12.3, 12.5], "optB88-vdW": [11.0, 11.5, 11.8], "RPBE": [9.4, 10.1, 10.6], "range": [2.6, 2.2, 1.9], "range_without_RPBE": [2.1, 1.7, 1.5]}}, "from_the_gas": {"about": "Of an ideal gas that is trapped at every collision, and then either leaves or takes this step, on 15 sites a nm². It assumes a free way to where the path begins, which may be a ready hole in the layer, so the real chance may be orders of magnitude lower.", "collisions_per_site_and_s_at_10_Pa": [6500.0, 5900.0, 5400.0], "log10_chance_per_collision_if_the_way_in_is_free": {"rev-vdW-DF2": [-8.7, -8.0, -7.4], "r²SCAN+rVV10": [-6.2, -5.9, -5.6], "optB88-vdW": [-9.2, -8.3, -7.7], "RPBE": [-29.0, -24.7, -21.6], "range": [22.8, 18.8, 16.0], "range_without_RPBE": [3.0, 2.4, 2.1]}}}, "in_rev-vdW-DF2": {"apart": {"CH3CH2I*": "I to 1 Ru", "CH3CHI*": "C to 1 Ru; I to 3 Ru", "H*": "H to 3 Ru"}, "along_the_path": {"before": {"eV_against_the_top_on_the_structures_mesh": -0.85, "parting_C5–H7_Å": 1.13, "bonded": "I to 1 Ru"}, "top": {"eV_against_the_top_on_the_structures_mesh": 0.0, "parting_C5–H7_Å": 1.66, "bonded": "C to 1 Ru; H to 1 Ru; I to 1 Ru"}, "after": {"eV_against_the_top_on_the_structures_mesh": -0.15, "parting_C5–H7_Å": 2.3, "bonded": "C to 1 Ru; H to 3 Ru; I to 1 Ru"}}, "at_the_top": {"bonds_to_the_slab_Å": {"C5–Ru(s)": [2.27], "H7–Ru(s)": [1.65], "I8–Ru(s)": [2.63]}, "own_bonds_Å": {"C1–H2": 1.1, "C1–H3": 1.1, "C1–H4": 1.09, "C1–C5": 1.51, "C5–H6": 1.1, "C5–I8": 2.23}, "bader_charge_e": 0.41, "bader_charges_e": {"C1": 0.03, "H2": 0.02, "H3": 0.06, "H4": 0.09, "C5": -0.29, "H6": 0.12, "H7": -0.02, "I8": 0.4}, "work_function_eV": {"the_layer_alone": 7.5, "with_it": 6.31}, "wavenumbers_cm-1": "652i 77 86 128 136 240 275 297 346 442 460 931 984 1018 1049 1208 1361 1408 1426 1847 2932 2989 3030 3069", "to_the_nearest_spectators_Å": ["H4–F(l) 2.22", "H7–F(l) 2.33", "H6–F(l) 2.41"]}}, "notes": ["The clean face's top is no saddle."], "run_times": ["a search for a fragment's layers with the learned potential PET-MAD (88 atoms): 1,569 s on 16 vCPUs (AMD EPYC).", "anneals by molecular dynamics, and relaxations with a learned potential, and not DFT (76 atoms): 120 s on one shared H100.", "relaxations with a learned potential, and not DFT (76 atoms): 2 s on one shared H100.", "rev-vdW-DF2 relaxation of a slab in our DFT code, 4 runs (76 atoms): 44 to 110 s each on 16 vCPUs (AMD EPYC).", "rev-vdW-DF2 single point on a slab in our DFT code, with a search for lower electronic states, 4 runs (76 to 84 atoms): 115 to 488 s each on 16 vCPUs (AMD EPYC, Intel Xeon).", "a search for a fragment's poses with the learned potential PET-MAD (72 atoms): 176 s on 16 vCPUs (AMD EPYC).", "a search for a step's saddles with the learned potential PET-MAD, 3 runs (72 to 84 atoms): 903 to 2,262 s each on 16 vCPUs (AMD EPYC, Intel Xeon).", "a search for a fragment's poses among spectators with the learned potential PET-MAD (84 atoms): 421 s on 16 vCPUs (AMD EPYC).", "rev-vdW-DF2 search for a saddle and its ends in our DFT code, with the learned potential PET-MAD choosing the steps, 3 runs (84 atoms): 912 to 1,109 s each on 16 vCPUs (Intel Xeon).", "r²SCAN+rVV10 single point on a slab in our DFT code, with a search for lower electronic states, 2 runs (76 to 84 atoms): 130 to 217 s each on 16 vCPUs (AMD EPYC).", "optB88-vdW single point on a slab in our DFT code, with a search for lower electronic states, 2 runs (76 to 84 atoms): 111 to 162 s each on 16 vCPUs (Intel Xeon).", "RPBE single point on a slab in our DFT code, with a search for lower electronic states, 2 runs (76 to 84 atoms): 51 to 109 s each on 16 vCPUs (AMD EPYC, Intel Xeon).", "rev-vdW-DF2 force constants of an adsorbate by finite differences in our DFT code, 2 runs (84 atoms): 517 to 564 s each on 16 vCPUs (Intel Xeon)."]}